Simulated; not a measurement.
{"formula": "WIr8", "space_group": "I4/mmm", "property": "Bader charges", "method": {"name": "r²SCAN, with Bader's analysis of the density", "program": "our DFT code", "known_error": "In our tests on over 100 crystals, our DFT code's and VASP's mean charges of an element differed by 0.01 e in the median, and by about 0.3 e at most, in perchlorates, where our DFT code's match a calculation with all the electrons."}, "notes": ["A Bader charge is not an oxidation state: in a salt it's usually smaller, and in an alloy it also counts how the atoms share the space.", "Our own script averages the atoms' charges, and gives any maximum of the density on a bond between two like atoms of a non-metal or metalloid to those atoms.", "Electrons between the atoms, as in an electride, count as an atom's unless the density has a maximum there.", "The values leave out spin–orbit coupling."], "structure": {"cell": {"a": 8.189, "c": 3.851}, "sites": [["W", "2a", 0, 0, 0], ["Ir", "8h", 0.3376, 0.3376, 0], ["Ir", "8i", 0.3319, 0, 0]], "relaxed_in": "r²SCAN", "starting_structure": "a calculated one, made by putting other elements into a structure from the Materials Project or the Crystallography Open Database and relaxing it with the learned potential PET-OMat"}, "values": {"mean_charges_e": {"W": 1.42, "Ir": -0.18}, "mean_basin_volumes_Å3": {"W": 11.4, "Ir": 14.7}}, "ground_state": {"method": "r²SCAN", "program": "our DFT code", "energy_above_hull_meV_per_atom": 0, "magnetic_order": "none"}, "run_times": {"this_property": ["Our DFT code, r²SCAN single point with Bader charges (9 atoms, 648 k-points): 24 s on 4 vCPUs (AMD EPYC)."]}}